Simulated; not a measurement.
{"formula": "SiC", "space_group": "F-43m", "property": "a dopant's or impurity's charge states, levels and formation energy", "of": {"defect": "interstitial Mg"}, "series": ["Guests between the atoms in SiC (F-43m)", "Mg between the atoms in different crystals"], "results": {"r²SCAN": {"method": {"name": "r²SCAN supercell at one k-point, searched from several starting structures in PBEsol, corrected for its size, and set against HSE06's band edges, with the energies of the states that are stable or nearly so from a larger supercell of 144 atoms", "program": "VASP 6.6.1 for the supercells and the alignment of the band edges, and our DFT code for the host's permittivities, gap in HSE06 and competing phases, with our own scripts for the search, the relaxations and the size correction", "known_error": "As it's run here, against 10 measured levels of interstitials (all in Si or Ge), this method was 0.08 eV off on average, or 7% of the gap (18% at worst), where guessing mid-gap is 27% off. Any that it didn't find in the gap (2) count as at its edge. That passed our mark. The tests of the method as it's run here weren't blind: the calculation, and our rules for which values count, were refined after results on those cases had been seen, though nothing was fitted to them. Formation energies were checked only for 8 interstitial 3d metals in Si, and were 0.43 eV (16%) from measured ones on average, and mostly too low.", "formation_energies": "They are VASP's, all raised by 0.02 eV, which is our DFT code's difference from it on single points at a charge of +2, each with its own elements. That is because VASP's PAW files here are lighter."}, "values": {"host_band_gap_in_HSE06_eV": 2.23, "stable_charges": [2, 1, 0], "further_charges_may_be_stable": true, "transition_levels": [{"charges": "+2/+1", "rests_on": "a hydrogen-like model with r²SCAN's band mass", "above_valence_band_eV": 2.06, "below_conduction_band_eV": 0.17, "kind": "shallow donor"}, {"charges": "+1/0", "rests_on": "a hydrogen-like model with r²SCAN's band mass", "above_valence_band_eV": 2.19, "below_conduction_band_eV": 0.04, "kind": "shallow donor"}], "formation_energy_with_fermi_level_at_valence_band_top_eV": {"+2": 2.33, "+1": 4.39, "0": 6.57}, "formation_energy_with_fermi_level_in_mid_gap_eV": 4.56, "growth_for_these_energies": {"favours_the_defect": "most", "chemical_potentials_from_elements_at_0_K_eV": {"Mg": -0.01}, "in_equilibrium_with": ["elemental C", "solid Mg₂Si from the Materials Project"]}}, "bader_charges": {"method": "Bader's partition of r²SCAN's density in our DFT code, on VASP's structures and spins, in units of e. They are usually much smaller than formal charges.", "by_the_cell's_charge": {"+2": {"guest": 1.63, "nearest_neighbours": [{"element": "Si", "count": 6, "mean_charge": 2.8, "in_the_perfect_crystal": 2.89}, {"element": "C", "count": 4, "mean_charge": -2.85, "in_the_perfect_crystal": -2.89}]}}}, "second_code": {"method": "Our DFT code repeated the stable states in r²SCAN as single points on VASP's structures and spins, with its own PAW files and its own energies of the elements. It then searched each for a lower electronic state, with the spin free and the atoms held. The structures, the band edges, any change in a larger supercell and any hydrogen-like estimate are taken from the first calculation, so those aren't checked.", "formation_energy_from_the_elements_in_mid_gap": {"VASP_eV": 4.53, "dft_eV": 4.55, "difference_as_percent": 0.4}, "search_by_charge": {"+2": "It found no state more than 0.05 eV lower."}}}, "HSE06": {"method": {"name": "HSE06 supercell at one k-point, with the atoms relaxed from where r²SCAN left them after a search in PBEsol, and corrected for its size, with r²SCAN's changes of energy in a larger supercell of 144 atoms", "program": "Our DFT code, after the semilocal runs in VASP 6.6.1, with our own scripts for the search, the relaxations and the size correction", "known_error": "As it's run here, against 9 measured levels of interstitials (all in Si or Ge), this method was 0.13 eV off on average, or 12% of the gap (28% at worst), where guessing mid-gap is 26% off. Any that it didn't find in the gap (2) count as at its edge. That missed our pass mark, since it lacked over a fifth of the levels. It gave no value for 1 more. The tests of the method as it's run here weren't blind: the calculation, and our rules for which values count, were refined after results on those cases had been seen, though nothing was fitted to them."}, "values": {"host_band_gap_eV": 2.23, "stable_charges": [2, 1, 0], "further_charges_may_be_stable": true, "transition_levels": [{"charges": "+2/+1", "rests_on": "a hydrogen-like model with r²SCAN's band mass", "above_valence_band_eV": 2.06, "below_conduction_band_eV": 0.17, "kind": "shallow donor"}, {"charges": "+1/0", "rests_on": "a hydrogen-like model with r²SCAN's band mass", "above_valence_band_eV": 2.19, "below_conduction_band_eV": 0.04, "kind": "shallow donor"}]}}, "DD-RSH-CAM": {"method": {"name": "DD-RSH-CAM supercell at one k-point, with the atoms relaxed from where r²SCAN left them after a search in PBEsol, and corrected for its size, with r²SCAN's changes of energy in a larger supercell of 144 atoms", "program": "Our DFT code, after the semilocal runs in VASP 6.6.1, with our own scripts for the search, the relaxations and the size correction", "known_error": "As it's run here, against 9 measured levels of interstitials (all in Si or Ge), this method was 0.23 eV off on average, or 20% of the gap (54% at worst), and mostly too high, where guessing mid-gap is 26% off. Any that it didn't find in the gap (2) count as at its edge. That missed our pass mark, since it lacked over a fifth of the levels. It gave no value for 1 more. The tests of the method as it's run here weren't blind: the calculation, and our rules for which values count, were refined after results on those cases had been seen, though nothing was fitted to them."}, "values": {"host_band_gap_eV": 2.44, "stable_charges": [2, 1, 0], "further_charges_may_be_stable": true, "transition_levels": [{"charges": "+2/+1", "rests_on": "a hydrogen-like model with r²SCAN's band mass", "above_valence_band_eV": 2.27, "below_conduction_band_eV": 0.17, "kind": "shallow donor"}, {"charges": "+1/0", "rests_on": "a hydrogen-like model with r²SCAN's band mass", "above_valence_band_eV": 2.4, "below_conduction_band_eV": 0.04, "kind": "shallow donor"}]}}}, "agreement": "The functionals r²SCAN, HSE06 and DD-RSH-CAM agree that this defect can turn positive (a donor level), and that it is stable at a charge of +2, +1 and 0. A level counts here however deep it is, and needn't dope the crystal. Further charges may be stable in each. Of the levels that can be compared, (+2/+1) differs most: r²SCAN, HSE06 and DD-RSH-CAM make it shallow by the same hydrogen-like model, and differ by 1% of the gap. These results aren't independent: the hybrids start from r²SCAN's structures and spins, or from each other's, and try no other charge, and r²SCAN takes HSE06's band edges.", "formation_energy_from_the_elements_in_mid_gap": {"about": "The guest comes from its element at 0 K, and any atom that it replaces returns to its own, so no compound limits their chemical potentials. The Fermi level is in the middle of HSE06's gap, and each method has its own lowest charge there. The elements have r²SCAN's structures and magnetic orders in each method, but for weak moments and moves worth under 0.05 eV, and any change that r²SCAN found in a larger supercell is added in each. Unless it's noted otherwise, the r²SCAN and rev-vdW-DF2 values are VASP's, shifted by our DFT code's difference from it on single points in r²SCAN. The HSE06 value comes from the same code and supercells as its levels, with no dispersion forces. The rev-vdW-DF2 value comes from single points in VASP on r²SCAN's structures and spins, at each charge within 0.5 eV of the lowest in r²SCAN. HSE06's and rev-vdW-DF2's formation energies haven't been checked against measurements.", "r²SCAN": {"program": "VASP, shifted towards our DFT code", "charge": 2, "energy_eV": 4.55}, "HSE06": {"program": "our DFT code", "charge": 2, "energy_eV": 4.69, "by_charge_with_fermi_level_at_valence_band_top_eV": {"+2": 2.46}}, "rev-vdW-DF2": {"program": "VASP, shifted towards our DFT code", "charge": 2, "energy_eV": 4.71}, "agreement": {"on_the_sign": "they agree", "spread_eV": 0.16, "spread_as_percent_of_the_mean_size": 3}}, "explaining_quantities": {"about": "These are for the first supercell, and the charges that came out stable, except those whose energy is only an estimate. Each functional relaxes from the last one's structure, and stops once it's predicted to gain under 8 meV more (16 in r²SCAN, after its first step), so distances may be a few hundredths of an Å off its own minimum, or still the last one's. One k-point can split bonds that should be equal, by as much as 6% for a soft centre in a narrow gap, and so a splitting of that size doesn't show a real distortion. A guest's move off its site may be false too. Orbitals are Kohn–Sham ones at the supercell's one k-point, which misses the band edges, and count from that functional's own valence-band top with no correction for the cell's charge, so they aren't transition levels. The nearest atoms needn't all be bonded.", "host_band_edges_on_r²SCAN's_structure_with_the_mean_potentials_aligned": {"r²SCAN": {"valence_band_top_eV": 0.0, "conduction_band_bottom_eV": 1.72}, "HSE06": {"valence_band_top_eV": -0.49, "conduction_band_bottom_eV": 1.74}}, "host_static_permittivity_in_r²SCAN_principal_values": [9.9, 9.9, 9.9], "r²SCAN": {"moments_and_shares": "within VASP's atomic spheres", "by_charge": {"+2": {"no_atom_moved_in_this_functional": true, "nearest_atoms_Å": {"C": [1.94, 1.95, 1.95, 1.94], "Si": [2.35, 2.35, 2.35, 2.35, 2.35, 2.35]}, "largest_move_of_a_host_atom_Å": 0.17, "the_cell's_moment_μB": 0, "highest_filled_orbital": {"eV": -0.28, "percent_on_the_guest": 0}, "lowest_empty_orbital": {"eV": 2.17, "percent_on_the_guest": 2}}}}, "HSE06": {"moments_and_shares": "Hirshfeld's and Voronoi's, in our DFT code", "by_charge": {"+2": {"nearest_atoms_Å": {"C": [1.94, 1.94, 1.94, 1.94], "Si": [2.35, 2.35, 2.35, 2.35, 2.35, 2.35]}, "largest_move_of_a_host_atom_Å": 0.17, "the_cell's_moment_μB": 0, "highest_filled_orbital": {"eV": -0.3, "percent_on_the_guest": 0}, "lowest_empty_orbital": {"eV": 2.71, "percent_on_the_guest": 2}}}}, "DD-RSH-CAM": {"moments_and_shares": "Hirshfeld's and Voronoi's, in our DFT code", "by_charge": {"+2": {"nearest_atoms_Å": {"C": [1.94, 1.94, 1.94, 1.94], "Si": [2.35, 2.35, 2.35, 2.35, 2.35, 2.35]}, "largest_move_of_a_host_atom_Å": 0.17, "the_cell's_moment_μB": 0, "highest_filled_orbital": {"eV": -0.31, "percent_on_the_guest": 0}, "lowest_empty_orbital": {"eV": 2.94, "percent_on_the_guest": 2}}}}}, "structure": {"host": {"relaxed_in": "r²SCAN", "relaxed_by": "our DFT code", "cell": {"a": 4.357}, "sites": [["Si", "4a", 0, 0, 0], ["C", "4c", 0.25, 0.25, 0.25]], "starting_structure": "a measured one from the Crystallography Open Database"}, "defect_in_r²SCAN": {"supercell_vectors_Å": [[0.0, -4.357, 8.713], [8.713, 0.0, 4.357], [-4.357, 8.713, 0.0]], "the_16_nearest_atoms_from_the_guest_by_charge_Å": {"+2": [["C", 1.12, -1.12, 1.12], ["C", 1.12, 1.12, -1.13], ["C", -1.13, -1.12, -1.12], ["C", -1.12, 1.13, 1.12], ["Si", 0.0, 0.0, -2.35], ["Si", 2.35, 0.0, -0.01], ["Si", -0.01, -2.35, 0.0], ["Si", -2.35, 0.0, 0.01], ["Si", 0.0, 0.01, 2.35], ["Si", 0.01, 2.35, 0.0], ["C", -1.11, -1.1, 3.3], ["C", 1.1, -3.3, -1.11], ["C", 3.3, 1.11, 1.1], ["C", -1.1, 3.3, -1.11], ["C", -3.3, 1.11, -1.1], ["C", -1.11, 1.1, -3.3]]}}}, "notes": {"on all the methods": ["Charges from +2 to 0 were calculated, in a supercell of 72 atoms whose images lie 9.7 Å apart. There, at one mean-value k-point, away from Γ, VASP relaxed 20 defect structures with PBEsol, and then, with r²SCAN, the best at each charge that the defect held. A relaxation stops, often at its first step in the second functional, once it is predicted to gain under 4 meV more in the first or 8 meV in the second (16 after its first step), and that gain is counted. One that runs out of steps may have up to 50 meV left. The size correction (after Kumagai and Oba) uses a static permittivity of 9.9. Of the structures in PBEsol, 12 began from random places, at a charge of +2. Where PBEsol left other forms near the best there, the lowest few were relaxed in r²SCAN too. That stage found no clearly lower state that is counted.", "At a charge of +2, it has 4 C at 1.94 Å and 6 Si at 2.35 Å.", "No run was made at a negative charge, since the search stops where PBEsol shows no level of the defect's own for more electrons, so such a state isn't ruled out.", "Only its likeliest places and some random ones were calculated, so a lower one may have been missed.", "A guest that takes a host atom's site, and leaves that atom between the others, can count as this defect too, but the search often misses such forms. The values aren't compared with those of the two as separate defects, which may cost less.", "Only the nearest neighbours are listed, so longer bonds may be left out.", "Every value leaves out spin–orbit coupling, which in r²SCAN hardly changes the host's gap.", "The host was relaxed with its symmetry kept. On a coarser k-mesh that both codes took, VASP's gap with the supercell's PAW files differs from our DFT code's in HSE06 by +0.004 eV (+0.2%), and in DD-RSH-CAM by +0.025 eV (+1.0%).", "DD-RSH-CAM's share of exact exchange comes from the electronic permittivity in r²SCAN, and wasn't made self-consistent. Fitted to the screening in the random-phase approximation on r²SCAN's bands, its inverse range is 1.45 Å⁻¹.", "The search can still miss a lower structure. In 91 settled defects of a random sample, twelve further random starting structures at each charge that they held lowered the least energy at some Fermi level by over 0.1 eV in 11, in r²SCAN's first supercell. The median of those falls was 0.4 eV (17% of the gap), and the largest 1.9 eV. Counting unstable charges too, 27 of 424 states fell by over 0.1 eV. This record's values include no such further random structures.", "To scale any error here, 0.1 eV is 4.5% of this crystal's gap in HSE06. The tests and other runs of ours that the methods' notes cite mostly used earlier builds of the programs."], "on r²SCAN": ["Aligned by the mean electrostatic potential, HSE06's valence-band top lies 0.49 eV below r²SCAN's, and its conduction-band bottom 0.01 eV above r²SCAN's, whose gap is 1.72 eV with the supercell's settings. Unless it is said below, a deep level stays put while those edges move, so its depth changes by that edge's shift.", "With r²SCAN, VASP also relaxed the states that are stable or nearly so in a larger supercell, of 144 atoms whose images lie 12.7 Å apart, and corrected them likewise. That changed their energies by −0.10 eV at +2. The results include those changes, while the structures are the first cell's. Any other charge takes the change of the nearest one that was repeated. Counting from the valence-band top, the first cell alone gave (+2/+1) shallow, about 0.17 eV from the conduction-band bottom by a hydrogen-like model; (+1/0) shallow, about 0.041 eV from the conduction-band bottom by a hydrogen-like model.", "The level (+2/+1) is shallow: no deeper state of its electron was found by a search that began in PBEsol, and a hydrogen-like model with a calculated band mass of 0.29 free-electron masses binds it by roughly 0.17 eV. The level (+1/0) is shallow: no deeper state of its electron was found by a search that began in PBEsol, and a hydrogen-like model with a calculated band mass of 0.29 free-electron masses binds it by roughly 0.041 eV.", "From its element at 0 K, whatever else that would form, it costs 0.01 eV less.", "The chemical potentials rest on energies at 0 K in r²SCAN, by our DFT code, of the elements, the host and any competing phases, each relaxed within its symmetry and searched for lower magnetic states in small cells. Those phases were picked from lists of known and predicted crystals by earlier calculations and learned potentials' estimates, so one may have been missed. Unmeasured cells that seem to be only the host with a little of the guest weren't counted."], "on HSE06": ["Our DFT code then relaxed the perfect cell and two of the defect's structures in HSE06, on the same lattice. The perfect cell's atoms hardly moved. The valence-band top is the perfect cell's highest level, moved by HSE06's step from its k-point to the true top, and the gap of 2.2 eV is HSE06's by our DFT code.", "At each structure's end our DFT code searched for a lower electronic state, with the net spin free. The atoms were held in that search, so it can miss a state that is lower only once they have moved. For the states that count it found none more than 0.03 eV lower.", "With r²SCAN, VASP also relaxed the states that are stable or nearly so in a larger supercell, of 144 atoms whose images lie 12.7 Å apart, and corrected them likewise. That changed their energies by −0.10 eV at +2. HSE06 wasn't run in that cell, and its energies at those charges are given the same changes. Any other charge takes the change of the nearest one that was repeated.", "As the Fermi level rises through the gap, the defect's charge goes from +2 to +1, then 0. (+2/+1) is shallow: no deeper state of its electron was found, and a hydrogen-like model with a calculated band mass of 0.29 free-electron masses binds it by roughly 0.17 eV. (+1/0) is shallow: no deeper state of its electron was found, and a hydrogen-like model with a calculated band mass of 0.29 free-electron masses binds it by roughly 0.041 eV. No negative state was found to be stable in the gap.", "Counting from the valence-band top, the study from r²SCAN's energies, in the same gap, has (+2/+1) shallow, about 0.17 eV from the conduction-band bottom by a hydrogen-like model; (+1/0) shallow, about 0.041 eV from the conduction-band bottom by a hydrogen-like model.", "In HSE06 some of the charge is in a band at a charge of +1, so that state is left out.", "The defect's own relaxation in HSE06 gained 0.00 eV at +2.", "These further numbers aren't settled. A state at a charge of +1 isn't counted, since some of the charge is in a band. If it is counted, then by HSE06's own states, at +2 and +1, (+2/+1) lies 0.17 eV below the conduction-band bottom. The energy of so spread an electron depends on the cell. At its one k-point, the perfect crystal's lowest empty level lies 0.73 eV above the conduction-band bottom, and the electron gains up to 0.18 eV by exchange with itself.", "A shallow level's depth isn't the hybrid's own, since the model takes the mass and permittivity that the study in r²SCAN used."], "on DD-RSH-CAM": ["Our DFT code then relaxed the perfect cell and two of the defect's structures in DD-RSH-CAM, on the same lattice. The perfect cell's atoms hardly moved. The valence-band top is the perfect cell's highest level, moved by DD-RSH-CAM's step from its k-point to the true top, and the gap of 2.4 eV is DD-RSH-CAM's by our DFT code. DD-RSH-CAM's share of exact exchange falls from 100% at short range to 15% at long range, which is the inverse of the crystal's electronic permittivity, and is half way between at 0.3 Å.", "At each structure's end our DFT code searched for a lower electronic state, with the net spin free. The atoms were held in that search, so it can miss a state that is lower only once they have moved. For the states that count it found none more than 0.03 eV lower.", "With r²SCAN, VASP also relaxed the states that are stable or nearly so in a larger supercell, of 144 atoms whose images lie 12.7 Å apart, and corrected them likewise. That changed their energies by −0.10 eV at +2. DD-RSH-CAM wasn't run in that cell, and its energies at those charges are given the same changes. Any other charge takes the change of the nearest one that was repeated.", "As the Fermi level rises through the gap, the defect's charge goes from +2 to +1, then 0. (+2/+1) is shallow: no deeper state of its electron was found, and a hydrogen-like model with a calculated band mass of 0.29 free-electron masses binds it by roughly 0.17 eV. (+1/0) is shallow: no deeper state of its electron was found, and a hydrogen-like model with a calculated band mass of 0.29 free-electron masses binds it by roughly 0.041 eV. No negative state was found to be stable in the gap.", "Counting from the valence-band top, the study from r²SCAN's energies, in HSE06's gap of 2.2 eV, has (+2/+1) shallow, about 0.17 eV from the conduction-band bottom by a hydrogen-like model; (+1/0) shallow, about 0.041 eV from the conduction-band bottom by a hydrogen-like model.", "In DD-RSH-CAM some of the charge is in a band at a charge of +1, so that state is left out.", "The defect's own relaxation in DD-RSH-CAM gained 0.00 eV at +2.", "These further numbers aren't settled. A state at a charge of +1 isn't counted, since some of the charge is in a band. If it is counted, then by DD-RSH-CAM's own states, at +2 and +1, (+2/+1) lies 0.31 eV below the conduction-band bottom. The energy of so spread an electron depends on the cell. At its one k-point, the perfect crystal's lowest empty level lies 0.74 eV above the conduction-band bottom, and the electron gains up to 0.31 eV by exchange with itself.", "A shallow level's depth isn't the hybrid's own, since the model takes the mass and permittivity that the study in r²SCAN used."]}, "run_times": ["HSE06 single point, with a search for lower states, in our DFT code (72 atoms): 85 s on 8 vCPUs (AMD EPYC).", "HSE06 relaxation, with a search for lower states, in our DFT code (72 atoms): 34 s on 8 vCPUs (AMD EPYC).", "HSE06 band edges of the host in our DFT code (2 atoms): 5 s on 16 vCPUs (AMD EPYC).", "HSE06 relaxation, with a search for lower states, in our DFT code, 2 runs (73 atoms): 14 to 19 s each on one H200.", "DD-RSH-CAM single point, with a search for lower states, in our DFT code (72 atoms): 107 s on 8 vCPUs (AMD EPYC).", "DD-RSH-CAM relaxation, with a search for lower states, in our DFT code (72 atoms): 48 s on 8 vCPUs (AMD EPYC).", "DD-RSH-CAM band edges of the host in our DFT code (2 atoms): 7 s on 16 vCPUs (AMD EPYC).", "DD-RSH-CAM relaxation, with a search for lower states, in our DFT code, 2 runs (73 atoms): 16 to 29 s each on one H200.", "HSE06 single point of a reference in our DFT code (2 atoms): 15 s on 8 vCPUs (AMD EPYC).", "r²SCAN single point, with a search for lower states, in our DFT code, 2 runs (72 to 73 atoms): 22 to 36 s each on 8 vCPUs (AMD EPYC).", "r²SCAN single point of a reference in our DFT code (2 atoms): 4 s on 8 vCPUs (AMD EPYC)."]}